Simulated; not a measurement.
{"formula": "Ru2MnGa", "space_group": "P4/mmm", "property": "orbital make-up of the electronic states", "method": {"name": "r²SCAN, with Löwdin's projections of the states", "program": "our DFT code", "known_error": "In our tests on 61 crystals, our DFT code and VASP agreed within 0.05 eV on a centre and 1 point on a share nine times in ten, but another choice of orbitals often changes a share by 10 to 60% of itself, and typically moves a centre by 0.1 eV, or by 0.3 for an early metal's d and 0.7 for a metal's p."}, "notes": ["Our DFT code projects the states on free atoms' orbitals, made orthogonal by Löwdin's method, and our own script averages over energy, so counts and shares are approximate.", "A shell's centre is the mean energy of the middle 80% of its filled states, over all its element's atoms, and its marks are the means around their 10% and 90% points. Its count includes its share of the bonds, so a formally empty shell has one too.", "Energies are from the Fermi level, and states are counted down to −12 eV, or −17 for Ga 4s and Ga 4p. A shell may have gaps between its marks, so its centre is a mean and needn't be a level. Weight in a distant band can pull a mark far out, and the centre too.", "Densities of states are of both spins, and are converged to about 5%, except beside narrow peaks and in dips. Those at the Fermi level are averaged over about 0.1 eV, so beside a steep edge they take in its tail.", "The rest of the states lies in shells that aren't named, such as most elements' outer s, or in no orbital, as between the atoms. Most metals' empty p shells aren't projected on, so their neighbours' counts and shares take in part of that weight.", "The remaining notes are on the crystal's structure and ground state.", "r²SCAN can give a metal moments that are too large, or that the real one lacks, and can choose the wrong order."], "values": {"filled_shells": {"Ru 4d": {"electrons_per_atom": 7.4, "centre_eV": -2.33, "lower_mark_eV": -4.7, "upper_mark_eV": -0.5}, "Mn 3d": {"electrons_per_atom": 5.5, "centre_eV": -2.86, "lower_mark_eV": -4.6, "upper_mark_eV": -1.0}, "Ga 4s": {"electrons_per_atom": 1.0, "centre_eV": -7.38, "lower_mark_eV": -9.0, "upper_mark_eV": -3.4}, "Ga 4p": {"electrons_per_atom": 2.3, "centre_eV": -3.64, "lower_mark_eV": -6.5, "upper_mark_eV": -1.1}}, "states_at_the_fermi_level_per_eV_per_atom": 0.62, "mean_states_per_eV_per_atom_in_ranges_from_the_fermi_level": {"−1.5 to 0 eV": 1.19, "−0.3 to 0 eV": 0.88, "0 to 0.3 eV": 0.5, "0 to 1.5 eV": 0.5}, "shares_at_the_fermi_level_percent": {"Ru 4d": 72, "Mn 3d": 13, "Ga 4p": 6, "Ga 4s": 1, "the rest": 8}, "states_at_the_fermi_level_per_eV_per_atom_of_its_element": {"Ru 4d": 0.9, "Mn 3d": 0.33, "Ga 4s": 0.02, "Ga 4p": 0.14}}, "structure": {"cell": {"a": 4.223, "c": 3.002}, "sites": [["Ru", "2e", 0, 0.5, 0.5], ["Mn", "1a", 0, 0, 0], ["Ga", "1c", 0.5, 0.5, 0]], "relaxed_in": "r²SCAN", "starting_structure": "a calculated one from the Open Quantum Materials Database"}, "ground_state": {"method": "r²SCAN", "program": "our DFT code", "energy_above_hull_meV_per_atom": 48, "magnetic_order": "antiferromagnetic"}, "notes_on_the_results": {"notes": ["Within 1.5 eV of the Fermi level the density of states, per eV and atom and averaged over about 0.1 eV, is highest (1.65) at −1.25 eV. Within 1.5 eV of the Fermi level it is lowest (0.33) at the upper end of that range.", "The remaining notes are on the crystal's structure and ground state.", "The crystal lies 48 meV per atom above another structure of this formula, one from the Materials Project in space group Fm-3m."]}, "run_times": {"this_property": ["Our DFT code, r²SCAN single point with density of states (8 atoms, 9×9×9 k-mesh, 16×16×16 k-mesh for the density of states, spin-polarised): 25 s on 16 vCPUs (Intel Xeon)."]}}